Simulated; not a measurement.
{"formula": "Ba(OH)2·3H2O", "space_group": "Pnma", "property": "band gap", "method": {"name": "HSE06, without phonons or spin–orbit coupling, but for the values that name the coupling", "program": "dft"}, "structure": {"cell": {"a": 7.527, "b": 11.192, "c": 5.876}, "sites": [["Ba", "4c", 0.0337, 0.25, 0.078], ["O", "4c", 0.3946, 0.25, 0.9733], ["O", "8d", 0.0586, 0.0784, 0.7561], ["O", "8d", 0.2273, 0.0971, 0.3673], ["H", "8d", 0.0391, 0.5225, 0.2592], ["H", "8d", 0.0482, 0.6801, 0.396], ["H", "8d", 0.1686, 0.0839, 0.5196], ["H", "8d", 0.1965, 0.525, 0.8348]], "relaxed_in": "r²SCAN+rVV10", "starting_structure": "a measured one from the Crystallography Open Database"}, "values": {"band_gap_eV": 6.74, "gap_type": "direct", "valence_top_at": "Γ", "conduction_bottom_at": "Γ", "least_direct_gap_eV": 6.74, "band_gap_with_spin_orbit_eV": 6.74}, "ground_state": {"method": "r²SCAN+rVV10", "program": "dft", "energy_above_hull_meV_per_atom": 0, "band_gap_eV": 5.48, "magnetic_order": "none"}, "notes_on_the_results": {"notes": ["Spin–orbit coupling doesn't change the gap in r²SCAN on this structure, and so is taken not to change HSE06's."], "on_the_method": {"known_error": "In our tests on 19 crystals other than halides to which it gave over 6 eV, HSE06 missed the measured gap, mostly an edge of absorption, by 0.65 eV on average, and was usually too narrow."}}, "run_times": {"this_property": ["HSE06 single point with band energies (56 atoms, 18 k-points, bands at 6 k-points): 43 s on 16 vCPUs (AMD EPYC).", "r²SCAN single point (56 atoms, 16 k-points): 19 s on 4 vCPUs (AMD EPYC).", "r²SCAN single point (56 atoms, 80 k-points): 10 s on 16 vCPUs (AMD EPYC).", "r²SCAN single point with band energies, 2 runs (56 atoms, 16 k-points): 8 s (bands at 4 k-points) and 24 s (bands at 58 k-points) on 16 vCPUs (AMD EPYC).", "r²SCAN+SOC single point with band energies (56 atoms, 16 k-points, with a search for the band edges over many further k-points): 26 s on 16 vCPUs (AMD EPYC).", "Together these used 31 vCPU-minutes.", "Of these, the runs added for a study of the band edges with spin–orbit coupling (methods run: r²SCAN, r²SCAN+SOC) used 19 vCPU-minutes.", "A calculation may also rest on runs that weren't added for it."]}}